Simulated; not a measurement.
{"formula": "Ba2Cu2Cd2S5", "space_group": "C2/m", "property": "point defect", "of": {"defect": "interstitial H"}, "method": {"name": "r²SCAN supercell at one k-point, searched from several starting structures in PBEsol, corrected for its size, and set against HSE06's band edges", "program": "VASP 6.6.1, with our DFT code for the band edges and the permittivity, and pydefect 0.10.1 for the correction", "known_error": "Hydrogen's levels were 0.07 eV from measured ones on average in eight semiconductors; formation energies were 0.5 eV off for Schottky and Frenkel pairs, nearly all in halides, and a like calculation of neutral oxygen vacancies was 0.8 eV off."}, "notes": ["Charges from +1 to −1 were calculated, in a supercell of 55 atoms whose images lie 10.1 Å apart. There, at one mean-value k-point, away from Γ, VASP relaxed twelve defect structures with PBEsol, and then, with r²SCAN, the best at each charge that the defect held. A relaxation stops, often at its first step in the second functional, once it is predicted to gain under 4 meV more in the first or 8 meV in the second, and that gain is counted. One that runs out of steps may have up to 50 meV left. The size correction (after Kumagai and Oba) uses a static permittivity of 11.6 to 19.9 by axis.", "H₂ is taken as no richer than at 1000 K and 1 bar, and all else is at 0 K. Steam and hydrogen's other gaseous compounds are counted only as solids at 0 K, so in a crystal that hydrogen reduces easily the true formation energy is higher.", "The remaining notes are on the crystal's structure and ground state.", "r²SCAN puts Cu's and Ag's filled d levels too high, so such a compound's gap is typically 0.6 to 1.1 eV too narrow, and can close."], "caution": "Some of these results are doubtful; see the notes after them.", "values": {"host_band_gap_eV": 2.19, "stable_charges": [1, 0, -1], "transition_levels": [{"charges": "+1/0", "above_valence_band_eV": 1.03, "below_conduction_band_eV": 1.16}, {"charges": "0/-1", "above_valence_band_eV": 1.07, "below_conduction_band_eV": 1.13}], "formation_energy_with_fermi_level_at_valence_band_top_eV": {"+1": 0.52, "0": 1.55, "-1": 2.62}, "formation_energy_with_fermi_level_in_mid_gap_eV": 1.52, "growth_for_these_energies": {"favours_the_defect": "most", "chemical_potentials_from_elements_at_0_K_eV": {"H": -0.71}, "in_equilibrium_with": ["H₂ gas at 1000 K and 1 bar"]}, "unpaired_electrons": {"+1": 0, "0": 1, "-1": 0}, "capture_of_a_carrier": {"charge_before": 0, "captures": "electron", "zero_phonon_line_eV": 1.13, "relaxation_energy_eV": 0.44, "mean_phonon_energy_meV": 23, "huang_rhys_factor": 18.9, "classical_barrier_to_nonradiative_capture_eV": 0.27, "emission_peak_if_radiative_eV": 0.69, "emission_width_at_300_K_eV": 0.37}}, "structure": {"cell": {"a": 14.717, "b": 4.102, "c": 9.204, "beta": 113.58}, "sites": [["Ba", "4i", 0.3298, 0, 0.8038], ["Cu", "4i", 0.3759, 0, 0.4533], ["Cd", "4i", 0.0503, 0, 0.7572], ["S", "2a", 0, 0, 0], ["S", "4i", 0.1285, 0, 0.4409], ["S", "4i", 0.3369, 0, 0.1852]], "relaxed_in": "r²SCAN", "starting_structure": "a calculated one from the Open Quantum Materials Database"}, "ground_state": {"method": "r²SCAN", "program": "our DFT code", "energy_above_hull_meV_per_atom": 9, "magnetic_order": "none"}, "notes_on_the_results": {"notes": ["Aligned by the mean electrostatic potential, HSE06's valence-band top lies 0.61 eV below r²SCAN's, and its conduction-band bottom 0.09 eV above r²SCAN's, whose gap is 1.49 eV with the supercell's settings. Unless it is said below, a deep level stays put while those edges move, so its depth changes by that edge's shift.", "At a charge of +1, it has 1 S at 1.39 Å. At a charge of 0, with one unpaired electron and 55% of the atoms' spin on two Cu, it has 2 Cu at 1.60 Å. At a charge of −1, it has 2 Cu at 1.58 Å.", "At a charge of 0 the defect can capture an electron from the conduction-band bottom, which frees 1.13 eV. The atoms then move, by 4.7 amu^½ Å in mass-weighted distance, and give 0.44 eV to phonons, so the emission peaks at 0.69 eV. Of that relaxation, 0.16 eV is the correction for the cell's size, mostly for the ions' polarisation beyond it. The motion and its forces are only those within the cell. By the forces that set off that motion, the phonons' mean energy is 23 meV, and so the Huang–Rhys factor is 19. That makes the band 0.24 eV wide at half its height in the cold, and 0.37 eV at 300 K. The two states' parabolas cross 0.27 eV up, which is the classical barrier to capture without light. Any error in HSE06's gap passes into these energies. Stiff modes rule the phonons' mean energy, so the Huang–Rhys factor is a lower bound. In our tests in GaN, this method's emission peaks were 0.15 to 0.9 eV too low.", "The charge 0 is stable by only 0.02 eV, which is within this method's error, so it may not be stable at all. Only its likeliest places were calculated, so a lower one may have been missed. Only the nearest neighbours are listed, so longer bonds may be left out."]}, "run_times": {"this_property": ["Our DFT code, r²SCAN single point (11 atoms, 36 k-points): 12 s on 4 vCPUs (Intel Xeon).", "Our DFT code, HSE06 single point with band energies (11 atoms, 60 k-points, bands at 5 k-points): 3.1 min on 16 vCPUs (Intel Xeon).", "Our DFT code, r²SCAN single point with band energies (11 atoms, 108 k-points, bands at 4 k-points): 21 s on 4 vCPUs (Intel Xeon).", "Our DFT code, r²SCAN DFPT Γ-point phonons, permittivity and Born charges with their ground state (11 atoms, 108 k-points, further k-points of its own for the field's response): 80 s on 16 vCPUs (AMD EPYC).", "pydefect, finite-size charge corrections, 20 runs: 2 to 4 s each on 4 vCPUs, summing to 48 s.", "Its runs, timed or not, include those on the perfect crystal, and any on an element, but not those behind its hull of competing phases."]}}